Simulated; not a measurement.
{"formula": "Na2GaAlTe4", "space_group": "I-4", "property": "refractive index and optical absorption", "method": {"name": "r²SCAN+rVV10 by independent particles, moved to HSE06's gap, without excitons, local fields, phonons or spin–orbit coupling", "program": "dft", "known_error": "In our tests on 54 crystals with direct gaps over 1.2 eV, it missed the refractive index measured below the gap by 3% on average, while Abbe numbers were about a quarter too high, and absorption near the edge was often only half the measured."}, "notes": ["If p, d or f levels of Te form a band edge, spin–orbit coupling mixes them, which can shrink the spread between polarisations.", "The onsets share the error of HSE06's gap. In our tests on 150 semiconductors to which it gave 1 to 4 eV, HSE06 missed the measured gap by 0.3 eV on average, and was up to about 1 eV too narrow in ionic ones.", "The remaining notes are on the crystal's structure and ground state.", "The gap in r²SCAN+rVV10 is typically 20 to 30% too narrow, by our tests.", "With spin–orbit coupling a gap in r²SCAN+rVV10 is usually too narrow, so it needn't be nearer the real one than the gap without."], "caution": "Some of these results are doubtful; see the notes after them.", "structure": {"cell": {"a": 7.18, "c": 10.204}, "sites": [["Na", "2a", 0, 0, 0], ["Na", "2c", 0, 0.5, 0.25], ["Ga", "2b", 0, 0, 0.5], ["Al", "2d", 0, 0.5, 0.75], ["Te", "8g", 0.196, 0.2487, 0.627]], "relaxed_in": "r²SCAN+rVV10", "starting_structure": "a calculated one from the Alexandria database"}, "values": {"refractive_index_at_long_wavelengths": 2.45, "electronic_permittivity": 6.02, "refractive_index_at_589_nm": 2.68, "refractive_index_at_589_nm_by_polarisation": {"across c": 2.71, "along c": 2.64}, "birefringence_at_long_wavelengths": 0.092, "birefringence_at_589_nm": 0.074, "abbe_number": null, "onset_of_direct_absorption_at_1_per_μm_eV": 2.86, "onset_above_band_gap_eV": 0.3, "onset_of_direct_absorption_at_10_per_μm_eV": 3.15, "direct_absorption_at_589_nm_per_μm": 0, "efficiency_of_an_ideal_solar_cell_0.5_μm_thick_by_direct_absorption_percent": 6.6}, "ground_state": {"method": "r²SCAN+rVV10", "program": "dft", "energy_above_hull_meV_per_atom": 15, "magnetic_order": "none"}, "notes_on_the_results": {"notes": ["Every transition is moved up by 0.33 eV, which makes the least direct gap 2.66 eV, as in HSE06. The band gap in HSE06 is 2.56 eV, and without phonons nothing is absorbed between the two.", "The transition across r²SCAN+rVV10's least direct gap, at Γ, is allowed: its Kane energy 2|p|²/m is 2.66 eV, as a mean over polarisations (0.00 across c and 8.0 along c).", "Some polarisation reaches 1 per μm at 2.69 eV, and at 3.02 eV all of them do, a spread of 0.33 eV. By axis, it is first reached at 3.02 eV across c and 2.69 eV along c.", "Up to 10 eV, the mean ε₂, smoothed by 0.1 eV, has peaks of 5.8 at 3.3 eV and 11 at 5.6 eV.", "The mean index rises by 0.2360 from 656 to 486 nm, for an Abbe number of 7.1, which doesn't count, since the crystal absorbs at or near those wavelengths.", "Sunlight (AM1.5G) offers 5.5 mA/cm² above the band gap of 2.56 eV, of which a film 500 nm thick on a mirror, with no reflection at its front, absorbs 3.2 by direct transitions. With only the radiative loss of a perfect absorber with that gap, a film's efficiency would be 6.6%.", "Spin–orbit coupling, which is left out, narrows the least direct gap by 0.17 eV, and may move the onsets by as much."]}, "run_times": {"this_property": ["HSE06 single point with band energies (8 atoms, 4×4×4 k-mesh, bands at 1 k-point): 31 s on 16 vCPUs (Intel Xeon).", "r²SCAN+rVV10 single point with independent-particle optics (8 atoms, 4×4×4 k-mesh, 95 bands, k·p interpolation between the k-points): 69 s on 4 vCPUs (Intel Xeon).", "r²SCAN+rVV10 single point with independent-particle optics (8 atoms, 4×4×4 k-mesh, 1 k-point for the optics, 17 empty bands): 36 s on 4 vCPUs (Intel Xeon).", "Together these used 15 vCPU-minutes."]}}